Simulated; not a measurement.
{"step": "RuOF4* → RuF4* + O*", "covered_by": "CO*, 8 in the cell, or 7.9 a nm²", "face": "Ru(0001)", "about": "Part of a network of reactions for the thermal atomic layer deposition of Ru on itself. The slab was cut from the crystal at rev-vdW-DF2's lattice (a = 2.711, c = 4.276 Å), and is 6.4 Å thick, with its lowest 50% of atoms held. In rev-vdW-DF2's tests of this slab with Cl, CO and an adatom, a finer k-mesh than the energies' moved an energy of adsorption by up to 0.01 eV (0.5%), a wider cell (where the site was the same) by 0.01 eV (0.6%), and more held layers by 0.07 eV (3.3%), where the percentages are of those energies' mean size.", "method": "Plane-wave PAW DFT in our DFT code. rev-vdW-DF2 made the structures and vibrations, from starts that learned potentials proposed, and r²SCAN+rVV10, optB88-vdW and RPBE are single points on those structures. optB88-vdW is close kin to rev-vdW-DF2, so their agreement shows little. RPBE has no dispersion, so it binds large fragments too weakly, to the slab and to each other. A star marks what is adsorbed. Energies are electronic, with no zero-point energy unless they say so. PET-MAD ran with D3 dispersion. The slab is Ru64, with its lowest 32 atoms held, in a cell of 1.02 nm² by 22.5 Å, with a dipole correction. Its k-mesh is 2×2 shifted for structures and 3×3 shifted for energies, which are extrapolated from a Gaussian smearing of 0.2 eV. Each energy had a search for lower electronic states. rev-vdW-DF2's also tested for a magnet, and the other methods have spin only where it found one. In a bond or a structure the slab's atoms are marked (s) and the layer's (l), and z is from the slab's highest atom under the layer alone. Atoms count as bonded within 1.22 times the sum of their covalent radii plus 0.1 Å, and hollows of different stacking aren't told apart. Wavenumbers are with the slab held still, so by the reduced mass the stretch of a bond to one of its atoms is too low, by up to about half where that atom is much the lighter. The layer is held still too, so the stretch of a heavy atom's bond to one of its light atoms can be several times too low. The layer's copies are spectators, and whatever the equation names is added to them. Every structure has that same count, which stay whole on the slab but are arranged anew, and its energy is taken against the layer alone, as its own search arranged it, which needn't be the lowest way. What is added can squeeze the spectators into the rest of a small cell, which can cost more than on a wide face at this coverage. Only a metal atom that is added, bare or in a complex, may bond to spectators, and not if one of its ligands is their like. Any other bond to one counts as another species, and so as another step. Whether such a layer would form, or last at a process's temperature, isn't tested here. Each reactant and product is at its lowest found, in a cell of its own with the whole layer. But RuOF4* was sought by landing the free molecule, so a lower form may lie behind a barrier. A path may pass through such a form, and the values still count from the given one.", "the_layer_alone_in_rev-vdW-DF2": {"copies_by_their_bonds": {"C to 1 Ru": 8}}, "search": "The learned potential PET-MAD began 18 scans and 40 guesses with the bonds half made, tried tops in 64 further arrangements of the spectators, and refined the lowest. DFT tried 3 of its lowest paths, and a lower one may exist. Moves between sites, of the spectators too, are taken to be faster than the step.", "known_errors": ["Against 15 barriers of small molecules on Ru, Rh, Ir and NiAl, derived from measurements (three are those of functionals that match molecular beams, one of them RPBE), the mean absolute error was 0.41 eV (46% of the mean size) in rev-vdW-DF2, 0.50 (55%) in r²SCAN+rVV10, 0.35 (39%) in optB88-vdW and 0.16 (18%) in RPBE. On average rev-vdW-DF2 put the 7 from the gas 0.56 eV (77%) too low, the 5 splittings on the surface 0.29 eV (31%) too low and the 3 recombinations 0.28 eV (22%) too high. In rev-vdW-DF2, 29 differences between them of over 0.2 eV (0.87 on average) were 58% off, and 86% had the right sign. So rev-vdW-DF2 missed our pass mark (0.2 eV and 25%, with differences under 50% off and 85% right in sign). RPBE met it. Trends between faces are barely tested. No measured case had a halogen, a precursor or a large ligand, or was on Mo or a silicide.", "In all 26 whole reactions that were checked against tabulated enthalpies (of metal halides, carbonyls and RuO₄), all four methods put the way from the gaseous precursor to the film too far uphill, by a mean 1.6 to 1.9 eV a molecule (47% to 57% of the mean size). Their spread doesn't show this error, and how it's shared among the steps is unknown.", "That check is of clean faces. Among spectators only two values were checked, water's binding among O on Ru and CO's barrier to burning among O on Rh (with 0.44 of a layer, against the measured 0.5), and the mean absolute error was 0.18 eV (20% of the mean size) in rev-vdW-DF2, 0.33 (37%) in r²SCAN+rVV10, 0.18 (21%) in optB88-vdW and 0.27 (30%) in RPBE. These are too few for a pass.", "A lower arrangement may exist. A fragment that is no step's reactant has seldom had such a start.", "Of 161 random states and tops on covered faces, a search twice as long from another seed found one lower by over 0.1 eV for 29 (18%), by 1.12 eV at most, and only a higher one for 25. It found one for 1 of the 2 that had none.", "In 14 random cases with no spin in the narrower cells, VASP's r²SCAN+rVV10 gave the saddles' heights over their two ends within 0.008 eV of this program's on average (1.0% of their mean size), and 0.04 eV at worst."], "outcome": "The top is a saddle that was converged on DFT's forces, with a negative curvature along its mode. DFT relaxations from its two sides gave the structures before and after it. Those could stop at 0.05 eV/Å, so either may be a shelf and no true minimum.", "top_above_the_reactants_eV": {"covered": {"rev-vdW-DF2": 0.17, "r²SCAN+rVV10": 0.17, "optB88-vdW": 0.15, "RPBE": 0.14, "range": "0.03 eV, 19% of their mean size (0.02 eV without RPBE)"}, "clean": {"rev-vdW-DF2": 0.06, "r²SCAN+rVV10": 0.02, "optB88-vdW": 0.05, "RPBE": 0.04}}, "top_above_the_free_molecule_eV": {"covered": {"rev-vdW-DF2": -3.73, "r²SCAN+rVV10": -4.51, "optB88-vdW": -3.73, "RPBE": -0.94, "range": "3.57 eV, 111% of their mean size (0.78 eV without RPBE)", "signs": "agree"}, "clean": {"rev-vdW-DF2": -4.55, "r²SCAN+rVV10": -5.38, "optB88-vdW": -4.64, "RPBE": -2.94}}, "rise_of_the_top_from_the_clean_face_eV": {"rev-vdW-DF2": 0.82, "r²SCAN+rVV10": 0.87, "optB88-vdW": 0.91, "RPBE": 2.0, "range": "1.18 eV, 103% of their mean size (0.09 eV without RPBE)", "signs": "agree"}, "entrance": "PET-MAD pressed the molecule through the layer onto the slab and lifted it off in several ways, and DFT relaxed only the highest point of the lowest one or two, with the height of its centre held and springs that keep its bonds from stretching far, which can raise it. A point whose layer then moved by over 0.8 Å is passed over, so the easiest way in may be lower. It lay 5.1 Å from the slab, and at -0.16 eV against the free molecule in rev-vdW-DF2. So no clear barrier over the gas was seen, but the potential may hide one further in. The layer moved by up to 0.3 Å in that relaxation, so a point further in may lie higher.", "rates": {"about": "By transition-state theory, at kT/h over the highest in free energy of the top and the two sides, with no tunnelling, diffusion or count of equivalent paths. Where two fragments meet, a constant is per site, and is to be multiplied by both coverages. The adsorbate's atoms vibrate harmonically on a rigid slab, with imaginary modes and those under 50 cm⁻¹ raised to that, which understates the entropy of what is loosely bound. They leave out the layer's own vibrations and the entropy of its arrangements. The products apart have no energy here, so no rise to them is counted.", "°C": [200, 300, 400], "forward": {"rev-vdW-DF2_zero_point_change_to_the_top_eV": -0.01, "rev-vdW-DF2_prefactor_over_the_top_at_300_°C_per_s": "5.4e+12", "log10_rate_constant_per_s": {"rev-vdW-DF2": [11.1, 11.4, 11.6], "r²SCAN+rVV10": [11.0, 11.4, 11.6], "optB88-vdW": [11.3, 11.6, 11.7], "RPBE": [11.3, 11.6, 11.8], "range": [0.3, 0.2, 0.2], "range_without_RPBE": [0.3, 0.2, 0.1]}}, "from_the_gas": {"about": "Of an ideal gas that is trapped at every collision, and then either leaves or takes this step, on 15 sites a nm². It assumes a free way to where the path begins, which may be a ready hole in the layer, so the real chance may be orders of magnitude lower.", "collisions_per_site_and_s_at_10_Pa": [5800.0, 5300.0, 4900.0], "log10_chance_per_collision_if_the_way_in_is_free": {"rev-vdW-DF2": [0.0, 0.0, 0.0], "r²SCAN+rVV10": [0.0, 0.0, 0.0], "optB88-vdW": [0.0, 0.0, 0.0], "RPBE": [0.0, 0.0, 0.0], "range": [0.0, 0.0, 0.0], "range_without_RPBE": [0.0, 0.0, 0.0]}}}, "in_rev-vdW-DF2": {"apart": {"RuOF4*": "Ru to 3 Ru; F to 1 Ru (×3); O to 3 Ru", "O*": "O to 3 Ru"}, "along_the_path": {"before": {"eV_against_the_top_on_the_structures_mesh": -0.16, "parting_Ru1–O6_Å": 2.12, "bonded": "Ru to 3 Ru; F to 1 Ru (×3); O to 3 Ru"}, "top": {"eV_against_the_top_on_the_structures_mesh": 0.0, "parting_Ru1–O6_Å": 2.68, "bonded": "Ru to 3 Ru; F to 1 Ru (×3); O to 3 Ru"}, "after": {"eV_against_the_top_on_the_structures_mesh": -0.11, "parting_Ru1–O6_Å": 3.02, "bonded": "Ru to 2 Ru; F to 1 Ru (×3); O to 3 Ru"}}, "at_the_top": {"bonds_to_the_slab_Å": {"Ru1–Ru(s)": [2.44, 2.68, 3.04], "F2–Ru(s)": [2.13], "F3–Ru(s)": [2.15], "F5–Ru(s)": [2.14], "O6–Ru(s)": [2.01, 2.02, 2.03]}, "own_bonds_Å": {"Ru1–F2": 1.95, "Ru1–F3": 2.05, "Ru1–F4": 1.87, "Ru1–F5": 2.01}, "bader_charge_e": -1.74, "bader_charges_e": {"Ru1": 1.37, "F2": -0.57, "F3": -0.62, "F4": -0.51, "F5": -0.6, "O6": -0.82}, "work_function_eV": {"the_layer_alone": 6.34, "with_it": 6.85}, "wavenumbers_cm-1": "44i 78 92 135 168 184 217 253 284 290 318 357 389 415 458 484 496 615", "to_the_nearest_spectators_Å": ["F2–C(l) 2.68", "F2–C(l) 2.72", "F3–C(l) 2.78"], "structure_Å": "Ru1 0.00 0.00 2.07; F2 0.86 1.75 2.06; F3 -1.72 1.12 2.01; F4 -0.64 -0.81 3.62; F5 1.74 -0.99 2.05; O6 -0.74 -2.42 1.18; Ru(s) -0.78 -0.86 -0.09; Ru(s) 1.99 -0.86 -0.07; Ru(s) 0.61 1.52 -0.05; Ru(s) -2.08 1.44 -0.08; Ru(s) -2.10 -3.24 -0.08; Ru(s) 0.63 -3.28 -0.05; C(l) 3.48 1.25 1.84; C(l) -0.94 3.79 1.86; C(l) -3.49 -1.02 1.86"}}, "run_times": ["a search for a fragment's layers with the learned potential PET-MAD (104 atoms): 2,716 s on 16 vCPUs (AMD EPYC).", "anneals by molecular dynamics, and relaxations with a learned potential, and not DFT (80 atoms): 136 s on one shared H100.", "relaxations with a learned potential, and not DFT (80 atoms): 2 s on one shared H100.", "rev-vdW-DF2 relaxation of a slab in our DFT code, 4 runs (80 atoms): 74 to 128 s each on 16 vCPUs (AMD EPYC).", "rev-vdW-DF2 single point on a slab in our DFT code, with a search for lower electronic states, 3 runs (80 to 86 atoms): 24 to 335 s each on 16 vCPUs (AMD EPYC).", "a search for a fragment's poses with the learned potential PET-MAD (70 atoms): 624 s on 16 vCPUs (AMD EPYC).", "a search for a step's saddles with the learned potential PET-MAD, 2 runs (70 to 86 atoms): 1,057 to 1,238 s each on 16 vCPUs (AMD EPYC, Intel Xeon).", "a search for a fragment's poses among spectators with the learned potential PET-MAD (86 atoms): 661 s on 16 vCPUs (AMD EPYC).", "rev-vdW-DF2 search for a saddle and its ends in our DFT code, with the learned potential PET-MAD choosing the steps (86 atoms): 2,680 s on 16 vCPUs (Intel Xeon).", "r²SCAN+rVV10 single point on a slab in our DFT code, with a search for lower electronic states, 2 runs (80 to 86 atoms): 116 to 342 s each on 16 vCPUs (AMD EPYC, Intel Xeon).", "optB88-vdW single point on a slab in our DFT code, with a search for lower electronic states, 2 runs (80 to 86 atoms): 41 to 53 s each on 16 vCPUs (AMD EPYC).", "RPBE single point on a slab in our DFT code, with a search for lower electronic states, 2 runs (80 to 86 atoms): 36 to 67 s each on 16 vCPUs (AMD EPYC).", "rev-vdW-DF2 force constants of an adsorbate by finite differences in our DFT code (86 atoms): 1,252 s on 16 vCPUs (Intel Xeon)."]}